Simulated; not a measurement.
{"material": "amorphous Hf₀.₅In₀.₅O₁.₅N₀.₁₇ on 4H-SiC", "family": "amorphous insulators on GaN and silicon carbide", "design": {"channel": "4H-SiC", "host": "Hf", "guest": "In", "share": 0.5, "nitrogen": 0.1}, "what": "one periodic stack of amorphous Hf₀.₅In₀.₅O₁.₅N₀.₁₇ and 4H-SiC(0001), with two interfaces", "formula": "Hf19In19C120H24N7O68Si120", "method": "Quenched from the melt with the learned potential PET-MAD, and partly relaxed in r²SCAN with the channel's inner planes held. The barriers use this stack's line-up, HSE06 edges for the channel, and dielectric-dependent PBE0 edges for the vibrating glass. The channel is two mirrored halves, whose backs are capped with hydrogen and face each other across a gap.", "check_against_measurements": {"summary": "Barriers for holes were compared with 18 photoemission values from three groups, mostly of simple oxides on GaN. A change of insulator within one group's values was 0.63 eV off, against 1.03 eV for predicting no change, but among the metal oxides alone it was hardly better than predicting no change. Barriers for electrons failed the same check (1.6 eV off, no better than no change), and oxynitrides, the interface's own dipole and the other properties are unchecked.", "properties": {"barrier for holes": {"bar": "missed, with an error in a change of 0.63 eV, where 0.5 was allowed and predicting no change gives 1.03", "least_change_taken_as_resolved": "0.65 eV"}}, "failed": {"barrier for electrons": "an error in a change of 1.63 eV, against a bar of 0.50 and 1.60 for predicting no change"}}, "known_limit": "Against 12 measured cases on GaN and SiC, ten of this method's conduction edges were within about 0.8 eV, as often high as low. MgO's was about 3 eV too low, and that of an oxide of Al and Ti 1.5 eV too high. So a change in the barrier for electrons between insulators was no better than predicting none.", "caveats": ["By our own rule, a cell is partly crystallised if its cations' strongest Bragg peak is over half a perfect crystal's. Glassy ones have 0.15 to 0.4 of it, and some lie between.", "The hybrid's gaps of these glasses can miss those of real films by about 2 eV either way. Silica's is 9.9 eV against a measured 8.9 (Afanas'ev and Stesmans, 2000), and MgO's barriers on GaN are 2.3 eV for holes and 0.1 for electrons, against a measured 1.2 and 2.8 (Supardan and colleagues, 2019)."], "against_photoemission": "This very pair wasn't compared. In the check's Al₂Hf₂O₇ on 4H-SiC, the insulator's conduction edge over the channel's valence edge is 0.24 eV below one group's measured value, and the barrier for holes is 1.01 eV above one group's measured value. In the check's HfO₂ on 4H-SiC, the insulator's conduction edge over the channel's valence edge is 0.23 eV above one group's measured value, and the barrier for holes is 0.57 eV above one group's measured value. Nitrogen moves the valence edge, and this design may miss by another amount.", "quench_ps": 13.8, "partly_crystallised": false, "strongest_bragg_peak_of_the_cations": 0.333, "barriers_ev": {"electrons": -1.2, "holes": 1.67}, "r2scan_gap_at_one_k_point_ev": 1.9, "largest_force_left_ev_angstrom": 0.605, "structure_from_learned_potential": {"lattice_angstrom": [[9.228, 5.328, 0.0], [-9.228, 5.328, 0.0], [0.0, 0.0, 44.235]], "sites_fractional": [["Si", 0.0068, 0.5048, 0.6187], ["Si", 0.1657, 0.8334, 0.6167], ["Si", 0.9999, 0.0051, 0.6194], ["Si", 0.1657, 0.3356, 0.619], ["Si", 0.3344, 0.6677, 0.6199], ["Si", 0.3307, 0.1675, 0.6213], ["Si", 0.5004, 0.5021, 0.6197], ["Si", 0.6702, 0.8359, 0.6218], ["Si", 0.4959, 0.9999, 0.6211], ["Si", 0.6626, 0.3339, 0.6206], ["Si", 0.8377, 0.6716, 0.6196], ["Si", 0.8342, 0.173, 0.6219], ["C", 0.1695, 0.6687, 0.6038], ["C", 0.3338, 0.0028, 0.6054], ["C", 0.1668, 0.1696, 0.6054], ["C", 0.3335, 0.501, 0.6053], ["C", 0.5027, 0.8363, 0.6069], ["C", 0.4985, 0.3343, 0.6056], ["C", 0.6685, 0.6696, 0.6062], ["C", 0.8318, 0.0045, 0.6065], ["C", 0.6648, 0.1673, 0.6073], ["C", 0.834, 0.5006, 0.6065], ["C", 0.0002, 0.8377, 0.6044], ["C", 0.999, 0.3346, 0.6053], ["Si", 0.1673, 0.6666, 0.5619], ["Si", 0.334, 0.001, 0.5627], ["Si", 0.167, 0.1672, 0.5628], ["Si", 0.3333, 0.5, 0.5627], ["Si", 0.5009, 0.8341, 0.5634], ["Si", 0.4995, 0.3333, 0.563], ["Si", 0.6669, 0.6675, 0.5631], ["Si", 0.8326, 0.0009, 0.5633], ["Si", 0.6662, 0.1664, 0.5635], ["Si", 0.8331, 0.4999, 0.5631], ["Si", 0.9996, 0.8341, 0.5622], ["Si", 0.9994, 0.333, 0.5626], ["C", 0.1667, 0.5, 0.5485], ["C", 0.3333, 0.8333, 0.5485], ["C", 0.1667, 1.0, 0.5485], ["C", 0.3333, 0.3333, 0.5485], ["C", 0.5, 0.6667, 0.5485], ["C", 0.5, 0.1667, 0.5485], ["C", 0.6667, 0.5, 0.5485], ["C", 0.8333, 0.8333, 0.5485], ["C", 0.6667, 1.0, 0.5485], ["C", 0.8333, 0.3333, 0.5485], ["C", 0.0, 0.6667, 0.5485], ["C", 0.0, 0.1667, 0.5485], ["Si", 0.1667, 0.5, 0.5057], ["Si", 0.3333, 0.8333, 0.5057], ["Si", 0.1667, 1.0, 0.5057], ["Si", 0.3333, 0.3333, 0.5057], ["Si", 0.5, 0.6667, 0.5057], ["Si", 0.5, 0.1667, 0.5057], ["Si", 0.6667, 0.5, 0.5057], ["Si", 0.8333, 0.8333, 0.5057], ["Si", 0.6667, 1.0, 0.5057], ["Si", 0.8333, 0.3333, 0.5057], ["Si", 0.0, 0.6667, 0.5057], ["Si", 0.0, 0.1667, 0.5057], ["C", 0.1667, 0.6667, 0.4914], ["C", 0.3333, 0.0, 0.4914], ["C", 0.1667, 0.1667, 0.4914], ["C", 0.3333, 0.5, 0.4914], ["C", 0.5, 0.8333, 0.4914], ["C", 0.5, 0.3333, 0.4914], ["C", 0.6667, 0.6667, 0.4914], ["C", 0.8333, 0.0, 0.4914], ["C", 0.6667, 0.1667, 0.4914], ["C", 0.8333, 0.5, 0.4914], ["C", 0.0, 0.8333, 0.4914], ["C", 0.0, 0.3333, 0.4914], ["Si", 0.1667, 0.6667, 0.4487], ["Si", 0.3333, 0.0, 0.4487], ["Si", 0.1667, 0.1667, 0.4487], ["Si", 0.3333, 0.5, 0.4487], ["Si", 0.5, 0.8333, 0.4487], ["Si", 0.5, 0.3333, 0.4487], ["Si", 0.6667, 0.6667, 0.4487], ["Si", 0.8333, 0.0, 0.4487], ["Si", 0.6667, 0.1667, 0.4487], ["Si", 0.8333, 0.5, 0.4487], ["Si", 0.0, 0.8333, 0.4487], ["Si", 0.0, 0.3333, 0.4487], ["C", 1.0, 0.5, 0.4346], ["C", 0.1667, 0.8333, 0.4346], ["C", 0.0, 0.0, 0.4346], ["C", 0.1667, 0.3333, 0.4346], ["C", 0.3333, 0.6667, 0.4346], ["C", 0.3333, 0.1667, 0.4346], ["C", 0.5, 0.5, 0.4346], ["C", 0.6667, 0.8333, 0.4346], ["C", 0.5, 1.0, 0.4346], ["C", 0.6667, 0.3333, 0.4346], ["C", 0.8333, 0.6667, 0.4346], ["C", 0.8333, 0.1667, 0.4346], ["Si", 1.0, 0.5, 0.3918], ["Si", 0.1667, 0.8333, 0.3918], ["Si", 0.0, 0.0, 0.3918], ["Si", 0.1667, 0.3333, 0.3918], ["Si", 0.3333, 0.6667, 0.3918], ["Si", 0.3333, 0.1667, 0.3918], ["Si", 0.5, 0.5, 0.3918], ["Si", 0.6667, 0.8333, 0.3918], ["Si", 0.5, 1.0, 0.3918], ["Si", 0.6667, 0.3333, 0.3918], ["Si", 0.8333, 0.6667, 0.3918], ["Si", 0.8333, 0.1667, 0.3918], ["C", 0.1667, 0.6667, 0.3776], ["C", 0.3333, 0.0, 0.3776], ["C", 0.1667, 0.1667, 0.3776], ["C", 0.3333, 0.5, 0.3776], ["C", 0.5, 0.8333, 0.3776], ["C", 0.5, 0.3333, 0.3776], ["C", 0.6667, 0.6667, 0.3776], ["C", 0.8333, 0.0, 0.3776], ["C", 0.6667, 0.1667, 0.3776], ["C", 0.8333, 0.5, 0.3776], ["C", 0.0, 0.8333, 0.3776], ["C", 0.0, 0.3333, 0.3776], ["H", 0.1667, 0.6667, 0.3534], ["H", 0.3333, 0.0, 0.3534], ["H", 0.1667, 0.1667, 0.3534], ["H", 0.3333, 0.5, 0.3534], ["H", 0.5, 0.8333, 0.3534], ["H", 0.5, 0.3333, 0.3534], ["H", 0.6667, 0.6667, 0.3534], ["H", 0.8333, 0.0, 0.3534], ["H", 0.6667, 0.1667, 0.3534], ["H", 0.8333, 0.5, 0.3534], ["H", 0.0, 0.8333, 0.3534], ["H", 0.0, 0.3333, 0.3534], ["Si", 0.999, 0.4999, 0.0005], ["Si", 0.1708, 0.8354, 0.0001], ["Si", 0.9969, 0.001, 0.9977], ["Si", 0.1595, 0.3326, 0.0005], ["Si", 0.3286, 0.6649, 0.9995], ["Si", 0.332, 0.1659, 0.0012], ["Si", 0.4989, 0.4992, 0.9997], ["Si", 0.6631, 0.833, 0.9972], ["Si", 0.4994, 0.002, 0.0017], ["Si", 0.6679, 0.3358, 0.0007], ["Si", 0.8379, 0.6677, 0.9978], ["Si", 0.8296, 0.1672, 0.0013], ["C", 0.1651, 0.6661, 0.0145], ["C", 0.3335, 0.0017, 0.0153], ["C", 0.1634, 0.1664, 0.0134], ["C", 0.3308, 0.4986, 0.0135], ["C", 0.4974, 0.832, 0.0134], ["C", 0.4997, 0.3339, 0.0144], ["C", 0.668, 0.6674, 0.0123], ["C", 0.8308, 0.9987, 0.0133], ["C", 0.6652, 0.1686, 0.0152], ["C", 0.8336, 0.5016, 0.0141], ["C", 0.0011, 0.8362, 0.0127], ["C", 0.9971, 0.3336, 0.0151], ["Si", 0.1664, 0.6666, 0.0569], ["Si", 0.3332, 0.0002, 0.0574], ["Si", 0.1656, 0.1662, 0.0566], ["Si", 0.333, 0.4999, 0.0566], ["Si", 0.4997, 0.8328, 0.0564], ["Si", 0.5002, 0.3337, 0.057], ["Si", 0.6673, 0.6672, 0.0558], ["Si", 0.8329, 0.9991, 0.0562], ["Si", 0.6665, 0.1671, 0.0574], ["Si", 0.8335, 0.5007, 0.0568], ["Si", 0.9997, 0.834, 0.056], ["Si", 0.9997, 0.3335, 0.0573], ["C", 0.1667, 0.5, 0.071], ["C", 0.3333, 0.8333, 0.071], ["C", 0.1667, 1.0, 0.071], ["C", 0.3333, 0.3333, 0.071], ["C", 0.5, 0.6667, 0.071], ["C", 0.5, 0.1667, 0.071], ["C", 0.6667, 0.5, 0.071], ["C", 0.8333, 0.8333, 0.071], ["C", 0.6667, 1.0, 0.071], ["C", 0.8333, 0.3333, 0.071], ["C", 0.0, 0.6667, 0.071], ["C", 0.0, 0.1667, 0.071], ["Si", 0.1667, 0.5, 0.1138], ["Si", 0.3333, 0.8333, 0.1138], ["Si", 0.1667, 1.0, 0.1138], ["Si", 0.3333, 0.3333, 0.1138], ["Si", 0.5, 0.6667, 0.1138], ["Si", 0.5, 0.1667, 0.1138], ["Si", 0.6667, 0.5, 0.1138], ["Si", 0.8333, 0.8333, 0.1138], ["Si", 0.6667, 1.0, 0.1138], ["Si", 0.8333, 0.3333, 0.1138], ["Si", 0.0, 0.6667, 0.1138], ["Si", 0.0, 0.1667, 0.1138], ["C", 0.1667, 0.6667, 0.1281], ["C", 0.3333, 0.0, 0.1281], ["C", 0.1667, 0.1667, 0.1281], ["C", 0.3333, 0.5, 0.1281], ["C", 0.5, 0.8333, 0.1281], ["C", 0.5, 0.3333, 0.1281], ["C", 0.6667, 0.6667, 0.1281], ["C", 0.8333, 0.0, 0.1281], ["C", 0.6667, 0.1667, 0.1281], ["C", 0.8333, 0.5, 0.1281], ["C", 0.0, 0.8333, 0.1281], ["C", 0.0, 0.3333, 0.1281], ["Si", 0.1667, 0.6667, 0.1708], ["Si", 0.3333, 0.0, 0.1708], ["Si", 0.1667, 0.1667, 0.1708], ["Si", 0.3333, 0.5, 0.1708], ["Si", 0.5, 0.8333, 0.1708], ["Si", 0.5, 0.3333, 0.1708], ["Si", 0.6667, 0.6667, 0.1708], ["Si", 0.8333, 0.0, 0.1708], ["Si", 0.6667, 0.1667, 0.1708], ["Si", 0.8333, 0.5, 0.1708], ["Si", 0.0, 0.8333, 0.1708], ["Si", 0.0, 0.3333, 0.1708], ["C", 1.0, 0.5, 0.1849], ["C", 0.1667, 0.8333, 0.1849], ["C", 0.0, 0.0, 0.1849], ["C", 0.1667, 0.3333, 0.1849], ["C", 0.3333, 0.6667, 0.1849], ["C", 0.3333, 0.1667, 0.1849], ["C", 0.5, 0.5, 0.1849], ["C", 0.6667, 0.8333, 0.1849], ["C", 0.5, 1.0, 0.1849], ["C", 0.6667, 0.3333, 0.1849], ["C", 0.8333, 0.6667, 0.1849], ["C", 0.8333, 0.1667, 0.1849], ["Si", 1.0, 0.5, 0.2277], ["Si", 0.1667, 0.8333, 0.2277], ["Si", 0.0, 0.0, 0.2277], ["Si", 0.1667, 0.3333, 0.2277], ["Si", 0.3333, 0.6667, 0.2277], ["Si", 0.3333, 0.1667, 0.2277], ["Si", 0.5, 0.5, 0.2277], ["Si", 0.6667, 0.8333, 0.2277], ["Si", 0.5, 1.0, 0.2277], ["Si", 0.6667, 0.3333, 0.2277], ["Si", 0.8333, 0.6667, 0.2277], ["Si", 0.8333, 0.1667, 0.2277], ["C", 0.1667, 0.6667, 0.2419], ["C", 0.3333, 0.0, 0.2419], ["C", 0.1667, 0.1667, 0.2419], ["C", 0.3333, 0.5, 0.2419], ["C", 0.5, 0.8333, 0.2419], ["C", 0.5, 0.3333, 0.2419], ["C", 0.6667, 0.6667, 0.2419], ["C", 0.8333, 0.0, 0.2419], ["C", 0.6667, 0.1667, 0.2419], ["C", 0.8333, 0.5, 0.2419], ["C", 0.0, 0.8333, 0.2419], ["C", 0.0, 0.3333, 0.2419], ["H", 0.1667, 0.6667, 0.2661], ["H", 0.3333, 0.0, 0.2661], ["H", 0.1667, 0.1667, 0.2661], ["H", 0.3333, 0.5, 0.2661], ["H", 0.5, 0.8333, 0.2661], ["H", 0.5, 0.3333, 0.2661], ["H", 0.6667, 0.6667, 0.2661], ["H", 0.8333, 0.0, 0.2661], ["H", 0.6667, 0.1667, 0.2661], ["H", 0.8333, 0.5, 0.2661], ["H", 0.0, 0.8333, 0.2661], ["H", 0.0, 0.3333, 0.2661], ["O", 0.1418, 0.3298, 0.9628], ["O", 0.7681, 0.0376, 0.9025], ["In", 0.497, 0.8521, 0.9349], ["Hf", 0.8814, 0.8566, 0.6866], ["O", 0.6191, 0.9892, 0.7111], ["N", 0.6558, 0.0451, 0.7811], ["In", 0.4608, 0.5316, 0.7488], ["In", 0.652, 0.1835, 0.69], ["In", 0.8255, 0.7451, 0.7603], ["Hf", 0.017, 0.6653, 0.6853], ["Hf", 0.7374, 0.901, 0.8674], ["O", 0.5665, 0.9452, 0.8498], ["In", 0.676, 0.5107, 0.6854], ["O", 0.183, 0.3339, 0.7151], ["O", 0.6733, 0.2653, 0.7359], ["N", 0.6572, 0.8339, 0.9581], ["O", 0.6748, 0.3391, 0.9632], ["O", 0.2991, 0.4738, 0.9101], ["O", 0.8871, 0.1127, 0.8468], ["O", 0.1061, 0.1787, 0.9029], ["O", 0.2209, 0.541, 0.7771], ["Hf", 0.9303, 0.1404, 0.9319], ["O", 0.2995, 0.3493, 0.7728], ["O", 0.8758, 0.3631, 0.7806], ["Hf", 0.0187, 0.3538, 0.6876], ["Hf", 0.545, 0.8343, 0.8025], ["Hf", 0.3884, 0.5871, 0.8708], ["O", 0.9954, 0.0081, 0.9595], ["O", 0.0571, 0.3474, 0.8188], ["O", 0.4097, 0.6671, 0.7233], ["O", 0.4114, 0.0707, 0.7208], ["N", 0.3207, 0.1571, 0.6598], ["O", 0.3352, 0.1689, 0.964], ["In", 0.3279, 0.3302, 0.6835], ["In", 0.9765, 0.0138, 0.8168], ["Hf", 0.2814, 0.9833, 0.686], ["O", 0.5016, 0.5011, 0.6568], ["O", 0.4834, 0.9956, 0.6595], ["O", 0.5505, 0.2748, 0.7938], ["In", 0.4899, 0.8028, 0.6849], ["O", 0.9133, 0.2184, 0.7236], ["Hf", 0.6063, 0.1307, 0.8698], ["N", 0.9617, 0.8314, 0.7991], ["O", 0.3369, 0.6635, 0.6562], ["O", 0.4042, 0.4224, 0.8528], ["O", 0.0313, 0.6224, 0.9121], ["O", 0.6789, 0.8349, 0.6599], ["N", 0.853, 0.6815, 0.6585], ["In", 0.3062, 0.3244, 0.9386], ["O", 0.7473, 0.5278, 0.7716], ["O", 0.173, 0.1591, 0.8374], ["O", 0.5884, 0.7189, 0.8896], ["In", 0.5731, 0.4096, 0.8755], ["O", 0.1577, 0.3376, 0.6563], ["O", 0.7282, 0.8696, 0.8217], ["O", 0.6906, 0.2909, 0.9027], ["O", 0.9861, 0.0062, 0.6559], ["In", 0.0341, 0.8262, 0.9356], ["In", 0.3563, 0.2591, 0.8094], ["O", 0.1691, 0.5179, 0.8643], ["Hf", 0.8627, 0.4705, 0.7416], ["O", 0.9982, 0.4947, 0.9632], ["O", 0.075, 0.4903, 0.7279], ["N", 0.8531, 0.6484, 0.718], ["In", 0.2802, 0.8431, 0.8781], ["In", 0.6658, 0.6654, 0.9368], ["Hf", 0.1592, 0.5394, 0.9284], ["O", 0.1824, 0.7928, 0.8367], ["O", 0.2278, 0.7699, 0.7039], ["O", 0.741, 0.2644, 0.837], ["In", 0.245, 0.1256, 0.8785], ["In", 0.1695, 0.8631, 0.7904], ["O", 0.3316, 0.7175, 0.9036], ["O", 0.5032, 0.0109, 0.9647], ["O", 0.9564, 0.5518, 0.8266], ["O", 0.8282, 0.1725, 0.9648], ["Hf", 0.2492, 0.6921, 0.7437], ["O", 0.0765, 0.901, 0.7007], ["O", 0.5984, 0.7174, 0.7733], ["O", 0.1607, 0.8219, 0.6532], ["O", 0.4164, 0.2686, 0.9081], ["O", 0.3067, 0.0739, 0.7819], ["O", 0.3146, 0.6577, 0.9622], ["O", 0.4524, 0.1729, 0.8558], ["O", 0.7184, 0.548, 0.9072], ["Hf", 0.8352, 0.4707, 0.9298], ["O", 0.1906, 0.8428, 0.964], ["O", 0.9564, 0.1347, 0.7771], ["O", 0.7071, 0.5382, 0.8407], ["O", 0.1654, 0.9281, 0.8988], ["O", 0.3805, 0.6775, 0.829], ["Hf", 0.7468, 0.4298, 0.8093], ["O", 0.8666, 0.4306, 0.6962], ["In", 0.0615, 0.2932, 0.8678], ["Hf", 0.1499, 0.5644, 0.8196], ["Hf", 0.4997, 0.1077, 0.7626], ["O", 0.0358, 0.5175, 0.6556], ["O", 0.8421, 0.1982, 0.6597], ["Hf", 0.7689, 0.0399, 0.7424], ["O", 0.4686, 0.0027, 0.9046], ["O", 0.8172, 0.8937, 0.7281], ["O", 0.4926, 0.4905, 0.9623], ["O", 0.5001, 0.423, 0.7155], ["O", 0.3735, 0.8569, 0.7747], ["O", 0.9067, 0.8688, 0.8677], ["O", 0.9847, 0.3414, 0.913], ["Hf", 0.8375, 0.1952, 0.8076], ["Hf", 0.1105, 0.338, 0.7569], ["N", 0.8469, 0.6581, 0.9585], ["In", 0.9301, 0.72, 0.843], ["In", 0.5039, 0.1692, 0.9367], ["O", 0.0666, 0.6755, 0.7635], ["O", 0.6472, 0.3284, 0.6581]]}, "structure_after_r2scan": {"lattice_angstrom": [[9.228, 5.328, 0.0], [-9.228, 5.328, 0.0], [0.0, 0.0, 44.235]], "sites_fractional": [["Si", 0.005, 0.5029, 0.6193], ["Si", 0.1691, 0.8321, 0.6176], ["Si", 0.0025, 0.0046, 0.619], ["Si", 0.1678, 0.335, 0.619], ["Si", 0.3353, 0.6659, 0.6201], ["Si", 0.3324, 0.1661, 0.6206], ["Si", 0.5038, 0.5018, 0.6194], ["Si", 0.6727, 0.8341, 0.621], ["Si", 0.498, 0.9977, 0.6205], ["Si", 0.663, 0.3307, 0.6197], ["Si", 0.8403, 0.6699, 0.6203], ["Si", 0.836, 0.1698, 0.621], ["C", 0.1694, 0.6663, 0.6045], ["C", 0.3353, 0.0007, 0.6054], ["C", 0.1684, 0.1692, 0.6053], ["C", 0.3356, 0.5003, 0.6055], ["C", 0.5038, 0.8338, 0.6068], ["C", 0.4995, 0.3332, 0.6052], ["C", 0.6715, 0.6685, 0.606], ["C", 0.8342, 0.0025, 0.606], ["C", 0.6666, 0.165, 0.6067], ["C", 0.8345, 0.4993, 0.6065], ["C", 0.0034, 0.8366, 0.6052], ["C", 0.0009, 0.3345, 0.6056], ["Si", 0.1672, 0.6661, 0.5623], ["Si", 0.3339, 0.0005, 0.5627], ["Si", 0.1672, 0.1672, 0.5627], ["Si", 0.3336, 0.4998, 0.5628], ["Si", 0.5009, 0.8335, 0.5633], ["Si", 0.4994, 0.3331, 0.5628], ["Si", 0.6677, 0.667, 0.563], ["Si", 0.8329, 0.0004, 0.563], ["Si", 0.6665, 0.1659, 0.5632], ["Si", 0.8333, 0.4998, 0.5631], ["Si", 0.0002, 0.8338, 0.5626], ["Si", 0.9999, 0.3333, 0.5627], ["C", 0.1667, 0.5, 0.5485], ["C", 0.3333, 0.8333, 0.5485], ["C", 0.1667, 1.0, 0.5485], ["C", 0.3333, 0.3333, 0.5485], ["C", 0.5, 0.6667, 0.5485], ["C", 0.5, 0.1667, 0.5485], ["C", 0.6667, 0.5, 0.5485], ["C", 0.8333, 0.8333, 0.5485], ["C", 0.6667, 1.0, 0.5485], ["C", 0.8333, 0.3333, 0.5485], ["C", 0.0, 0.6667, 0.5485], ["C", 0.0, 0.1667, 0.5485], ["Si", 0.1667, 0.5, 0.5057], ["Si", 0.3333, 0.8333, 0.5057], ["Si", 0.1667, 1.0, 0.5057], ["Si", 0.3333, 0.3333, 0.5057], ["Si", 0.5, 0.6667, 0.5057], ["Si", 0.5, 0.1667, 0.5057], ["Si", 0.6667, 0.5, 0.5057], ["Si", 0.8333, 0.8333, 0.5057], ["Si", 0.6667, 1.0, 0.5057], ["Si", 0.8333, 0.3333, 0.5057], ["Si", 0.0, 0.6667, 0.5057], ["Si", 0.0, 0.1667, 0.5057], ["C", 0.1667, 0.6667, 0.4914], ["C", 0.3333, 0.0, 0.4914], ["C", 0.1667, 0.1667, 0.4914], ["C", 0.3333, 0.5, 0.4914], ["C", 0.5, 0.8333, 0.4914], ["C", 0.5, 0.3333, 0.4914], ["C", 0.6667, 0.6667, 0.4914], ["C", 0.8333, 0.0, 0.4914], ["C", 0.6667, 0.1667, 0.4914], ["C", 0.8333, 0.5, 0.4914], ["C", 0.0, 0.8333, 0.4914], ["C", 0.0, 0.3333, 0.4914], ["Si", 0.1667, 0.6667, 0.4487], ["Si", 0.3333, 0.0, 0.4487], ["Si", 0.1667, 0.1667, 0.4487], ["Si", 0.3333, 0.5, 0.4487], ["Si", 0.5, 0.8333, 0.4487], ["Si", 0.5, 0.3333, 0.4487], ["Si", 0.6667, 0.6667, 0.4487], ["Si", 0.8333, 0.0, 0.4487], ["Si", 0.6667, 0.1667, 0.4487], ["Si", 0.8333, 0.5, 0.4487], ["Si", 0.0, 0.8333, 0.4487], ["Si", 0.0, 0.3333, 0.4487], ["C", 1.0, 0.5, 0.4346], ["C", 0.1667, 0.8333, 0.4346], ["C", 0.0, 0.0, 0.4346], ["C", 0.1667, 0.3333, 0.4346], ["C", 0.3333, 0.6667, 0.4346], ["C", 0.3333, 0.1667, 0.4346], ["C", 0.5, 0.5, 0.4346], ["C", 0.6667, 0.8333, 0.4346], ["C", 0.5, 1.0, 0.4346], ["C", 0.6667, 0.3333, 0.4346], ["C", 0.8333, 0.6667, 0.4346], ["C", 0.8333, 0.1667, 0.4346], ["Si", 1.0, 0.5, 0.3918], ["Si", 0.1667, 0.8333, 0.3918], ["Si", 0.0, 0.0, 0.3918], ["Si", 0.1667, 0.3333, 0.3918], ["Si", 0.3333, 0.6667, 0.3918], ["Si", 0.3333, 0.1667, 0.3918], ["Si", 0.5, 0.5, 0.3918], ["Si", 0.6667, 0.8333, 0.3918], ["Si", 0.5, 1.0, 0.3918], ["Si", 0.6667, 0.3333, 0.3918], ["Si", 0.8333, 0.6667, 0.3918], ["Si", 0.8333, 0.1667, 0.3918], ["C", 0.1667, 0.6667, 0.3776], ["C", 0.3333, 0.0, 0.3776], ["C", 0.1667, 0.1667, 0.3776], ["C", 0.3333, 0.5, 0.3776], ["C", 0.5, 0.8333, 0.3776], ["C", 0.5, 0.3333, 0.3776], ["C", 0.6667, 0.6667, 0.3776], ["C", 0.8333, 0.0, 0.3776], ["C", 0.6667, 0.1667, 0.3776], ["C", 0.8333, 0.5, 0.3776], ["C", 0.0, 0.8333, 0.3776], ["C", 0.0, 0.3333, 0.3776], ["H", 0.1667, 0.6667, 0.3534], ["H", 0.3333, 0.0, 0.3534], ["H", 0.1667, 0.1667, 0.3534], ["H", 0.3333, 0.5, 0.3534], ["H", 0.5, 0.8333, 0.3534], ["H", 0.5, 0.3333, 0.3534], ["H", 0.6667, 0.6667, 0.3534], ["H", 0.8333, 0.0, 0.3534], ["H", 0.6667, 0.1667, 0.3534], ["H", 0.8333, 0.5, 0.3534], ["H", 0.0, 0.8333, 0.3534], ["H", 0.0, 0.3333, 0.3534], ["Si", 0.9973, 0.4987, 0.0007], ["Si", 0.1691, 0.8343, 0.9996], ["Si", 0.9966, 0.0007, 0.9978], ["Si", 0.1585, 0.3316, 0.0005], ["Si", 0.3278, 0.6637, 0.0001], ["Si", 0.3313, 0.1644, 0.0013], ["Si", 0.4976, 0.498, 0.9996], ["Si", 0.6628, 0.8324, 0.9964], ["Si", 0.4979, 0.9997, 0.0017], ["Si", 0.6664, 0.3337, 0.0003], ["Si", 0.8361, 0.6657, 0.9972], ["Si", 0.8285, 0.1663, 0.0012], ["C", 0.1639, 0.6654, 0.0144], ["C", 0.3322, 0.9997, 0.0152], ["C", 0.1631, 0.1659, 0.0133], ["C", 0.33, 0.4975, 0.0136], ["C", 0.4973, 0.8308, 0.0133], ["C", 0.4991, 0.333, 0.0142], ["C", 0.6669, 0.6666, 0.0119], ["C", 0.83, 0.9981, 0.013], ["C", 0.6639, 0.1671, 0.015], ["C", 0.832, 0.5001, 0.0139], ["C", 0.9995, 0.8348, 0.0124], ["C", 0.996, 0.3326, 0.015], ["Si", 0.1661, 0.6665, 0.0569], ["Si", 0.333, 0.9998, 0.0573], ["Si", 0.1655, 0.1661, 0.0566], ["Si", 0.3327, 0.4994, 0.0567], ["Si", 0.4998, 0.8326, 0.0565], ["Si", 0.5002, 0.3334, 0.0569], ["Si", 0.6672, 0.6671, 0.0557], ["Si", 0.8325, 0.9988, 0.0562], ["Si", 0.6662, 0.167, 0.0573], ["Si", 0.833, 0.5003, 0.0567], ["Si", 0.9995, 0.8336, 0.056], ["Si", 0.9994, 0.3333, 0.0573], ["C", 0.1667, 0.5, 0.071], ["C", 0.3333, 0.8333, 0.071], ["C", 0.1667, 1.0, 0.071], ["C", 0.3333, 0.3333, 0.071], ["C", 0.5, 0.6667, 0.071], ["C", 0.5, 0.1667, 0.071], ["C", 0.6667, 0.5, 0.071], ["C", 0.8333, 0.8333, 0.071], ["C", 0.6667, 1.0, 0.071], ["C", 0.8333, 0.3333, 0.071], ["C", 0.0, 0.6667, 0.071], ["C", 0.0, 0.1667, 0.071], ["Si", 0.1667, 0.5, 0.1138], ["Si", 0.3333, 0.8333, 0.1138], ["Si", 0.1667, 1.0, 0.1138], ["Si", 0.3333, 0.3333, 0.1138], ["Si", 0.5, 0.6667, 0.1138], ["Si", 0.5, 0.1667, 0.1138], ["Si", 0.6667, 0.5, 0.1138], ["Si", 0.8333, 0.8333, 0.1138], ["Si", 0.6667, 1.0, 0.1138], ["Si", 0.8333, 0.3333, 0.1138], ["Si", 0.0, 0.6667, 0.1138], ["Si", 0.0, 0.1667, 0.1138], ["C", 0.1667, 0.6667, 0.1281], ["C", 0.3333, 0.0, 0.1281], ["C", 0.1667, 0.1667, 0.1281], ["C", 0.3333, 0.5, 0.1281], ["C", 0.5, 0.8333, 0.1281], ["C", 0.5, 0.3333, 0.1281], ["C", 0.6667, 0.6667, 0.1281], ["C", 0.8333, 0.0, 0.1281], ["C", 0.6667, 0.1667, 0.1281], ["C", 0.8333, 0.5, 0.1281], ["C", 0.0, 0.8333, 0.1281], ["C", 0.0, 0.3333, 0.1281], ["Si", 0.1667, 0.6667, 0.1708], ["Si", 0.3333, 0.0, 0.1708], ["Si", 0.1667, 0.1667, 0.1708], ["Si", 0.3333, 0.5, 0.1708], ["Si", 0.5, 0.8333, 0.1708], ["Si", 0.5, 0.3333, 0.1708], ["Si", 0.6667, 0.6667, 0.1708], ["Si", 0.8333, 0.0, 0.1708], ["Si", 0.6667, 0.1667, 0.1708], ["Si", 0.8333, 0.5, 0.1708], ["Si", 0.0, 0.8333, 0.1708], ["Si", 0.0, 0.3333, 0.1708], ["C", 1.0, 0.5, 0.1849], ["C", 0.1667, 0.8333, 0.1849], ["C", 0.0, 0.0, 0.1849], ["C", 0.1667, 0.3333, 0.1849], ["C", 0.3333, 0.6667, 0.1849], ["C", 0.3333, 0.1667, 0.1849], ["C", 0.5, 0.5, 0.1849], ["C", 0.6667, 0.8333, 0.1849], ["C", 0.5, 1.0, 0.1849], ["C", 0.6667, 0.3333, 0.1849], ["C", 0.8333, 0.6667, 0.1849], ["C", 0.8333, 0.1667, 0.1849], ["Si", 1.0, 0.5, 0.2277], ["Si", 0.1667, 0.8333, 0.2277], ["Si", 0.0, 0.0, 0.2277], ["Si", 0.1667, 0.3333, 0.2277], ["Si", 0.3333, 0.6667, 0.2277], ["Si", 0.3333, 0.1667, 0.2277], ["Si", 0.5, 0.5, 0.2277], ["Si", 0.6667, 0.8333, 0.2277], ["Si", 0.5, 1.0, 0.2277], ["Si", 0.6667, 0.3333, 0.2277], ["Si", 0.8333, 0.6667, 0.2277], ["Si", 0.8333, 0.1667, 0.2277], ["C", 0.1667, 0.6667, 0.2419], ["C", 0.3333, 0.0, 0.2419], ["C", 0.1667, 0.1667, 0.2419], ["C", 0.3333, 0.5, 0.2419], ["C", 0.5, 0.8333, 0.2419], ["C", 0.5, 0.3333, 0.2419], ["C", 0.6667, 0.6667, 0.2419], ["C", 0.8333, 0.0, 0.2419], ["C", 0.6667, 0.1667, 0.2419], ["C", 0.8333, 0.5, 0.2419], ["C", 0.0, 0.8333, 0.2419], ["C", 0.0, 0.3333, 0.2419], ["H", 0.1667, 0.6667, 0.2661], ["H", 0.3333, 0.0, 0.2661], ["H", 0.1667, 0.1667, 0.2661], ["H", 0.3333, 0.5, 0.2661], ["H", 0.5, 0.8333, 0.2661], ["H", 0.5, 0.3333, 0.2661], ["H", 0.6667, 0.6667, 0.2661], ["H", 0.8333, 0.0, 0.2661], ["H", 0.6667, 0.1667, 0.2661], ["H", 0.8333, 0.5, 0.2661], ["H", 0.0, 0.8333, 0.2661], ["H", 0.0, 0.3333, 0.2661], ["O", 0.1401, 0.3287, 0.9626], ["O", 0.7679, 0.0428, 0.8997], ["In", 0.4886, 0.8417, 0.9346], ["Hf", 0.8895, 0.8576, 0.6848], ["O", 0.625, 0.9715, 0.7116], ["N", 0.6834, 0.0124, 0.7825], ["In", 0.4649, 0.5057, 0.7474], ["In", 0.6463, 0.1634, 0.6889], ["In", 0.8234, 0.7163, 0.7585], ["Hf", 0.0431, 0.6714, 0.6892], ["Hf", 0.7355, 0.882, 0.8691], ["O", 0.5873, 0.9358, 0.847], ["In", 0.6969, 0.5, 0.6846], ["O", 0.2251, 0.3494, 0.7171], ["O", 0.708, 0.2095, 0.7415], ["N", 0.6585, 0.8334, 0.9568], ["O", 0.6726, 0.3352, 0.9626], ["O", 0.2841, 0.4598, 0.911], ["O", 0.901, 0.0818, 0.8452], ["O", 0.0893, 0.1696, 0.9006], ["O", 0.2249, 0.5004, 0.7725], ["Hf", 0.9227, 0.132, 0.932], ["O", 0.3246, 0.3127, 0.7741], ["O", 0.8998, 0.3547, 0.7838], ["Hf", 0.0153, 0.345, 0.6861], ["Hf", 0.557, 0.8006, 0.8029], ["Hf", 0.3724, 0.5691, 0.8705], ["O", 0.9938, 0.0086, 0.9594], ["O", 0.0675, 0.3312, 0.8214], ["O", 0.422, 0.6504, 0.7223], ["O", 0.4466, 0.0871, 0.7177], ["N", 0.323, 0.1539, 0.6592], ["O", 0.3335, 0.1644, 0.9642], ["In", 0.3451, 0.3348, 0.6819], ["In", 0.9881, 0.9982, 0.8144], ["Hf", 0.2943, 0.9883, 0.6858], ["O", 0.5112, 0.5048, 0.6566], ["O", 0.4859, 0.9902, 0.6589], ["O", 0.5739, 0.2208, 0.7935], ["In", 0.4982, 0.7904, 0.6845], ["O", 0.9585, 0.2192, 0.7246], ["Hf", 0.6042, 0.1064, 0.8707], ["N", 0.9565, 0.8077, 0.7975], ["O", 0.3349, 0.6615, 0.6566], ["O", 0.3735, 0.3873, 0.8592], ["O", 0.0342, 0.6222, 0.9114], ["O", 0.6872, 0.8343, 0.659], ["N", 0.86, 0.6797, 0.6597], ["In", 0.3066, 0.3196, 0.9394], ["O", 0.7544, 0.4942, 0.7719], ["O", 0.1921, 0.0836, 0.8323], ["O", 0.5735, 0.7045, 0.8906], ["In", 0.5633, 0.3885, 0.8763], ["O", 0.1617, 0.3371, 0.6567], ["O", 0.7196, 0.8041, 0.8266], ["O", 0.6855, 0.2788, 0.9025], ["O", 0.9933, 0.0098, 0.6558], ["In", 0.0278, 0.8273, 0.9352], ["In", 0.3819, 0.2092, 0.8083], ["O", 0.1601, 0.517, 0.8638], ["Hf", 0.8645, 0.4314, 0.7422], ["O", 0.9945, 0.4926, 0.9634], ["O", 0.0734, 0.5142, 0.7193], ["N", 0.8708, 0.6225, 0.7199], ["In", 0.2113, 0.7847, 0.8805], ["In", 0.6635, 0.6594, 0.9358], ["Hf", 0.1581, 0.5325, 0.9305], ["O", 0.2179, 0.7715, 0.8346], ["O", 0.2524, 0.7864, 0.7081], ["O", 0.7662, 0.2488, 0.8406], ["In", 0.2412, 0.1299, 0.8774], ["In", 0.1696, 0.847, 0.7955], ["O", 0.3224, 0.7052, 0.9039], ["O", 0.5004, 0.0031, 0.9647], ["O", 0.9497, 0.5477, 0.8298], ["O", 0.8256, 0.1701, 0.9646], ["Hf", 0.2646, 0.6732, 0.7433], ["O", 0.0833, 0.8947, 0.7004], ["O", 0.6077, 0.6811, 0.7734], ["O", 0.1745, 0.822, 0.6544], ["O", 0.4074, 0.252, 0.9088], ["O", 0.3175, 0.0353, 0.7769], ["O", 0.3148, 0.6546, 0.9628], ["O", 0.4689, 0.173, 0.8539], ["O", 0.7125, 0.5342, 0.9065], ["Hf", 0.8312, 0.4594, 0.9292], ["O", 0.1841, 0.8392, 0.9633], ["O", 0.9729, 0.1162, 0.7773], ["O", 0.67, 0.4929, 0.8367], ["O", 0.1676, 0.9333, 0.8996], ["O", 0.3781, 0.6407, 0.8258], ["Hf", 0.7532, 0.4004, 0.8105], ["O", 0.8304, 0.3669, 0.6978], ["In", 0.0346, 0.2916, 0.8696], ["Hf", 0.142, 0.5506, 0.8154], ["Hf", 0.5115, 0.0601, 0.7608], ["O", 0.0223, 0.5117, 0.657], ["O", 0.8455, 0.1883, 0.6587], ["Hf", 0.7877, 0.0415, 0.7415], ["O", 0.4665, 0.9901, 0.9042], ["O", 0.8239, 0.8816, 0.7273], ["O", 0.4905, 0.4891, 0.9621], ["O", 0.5219, 0.4119, 0.7139], ["O", 0.4072, 0.8335, 0.7716], ["O", 0.8866, 0.8245, 0.8748], ["O", 0.9722, 0.3384, 0.9142], ["Hf", 0.8481, 0.1749, 0.8089], ["Hf", 0.1419, 0.3001, 0.758], ["N", 0.8443, 0.6553, 0.9576], ["In", 0.8671, 0.6915, 0.8396], ["In", 0.4983, 0.1561, 0.9363], ["O", 0.1056, 0.6497, 0.7746], ["O", 0.6452, 0.319, 0.6566]]}, "definitions": "The barrier for holes is the channel's valence edge less the insulator's, and that for electrons is the insulator's conduction edge less the channel's. By our own rule, the glass's valence edge passes over one filled level for every 20 anions, which in oxides usually puts it 0.2 to 0.7 eV under the highest, and with nitrogen can put it further. Its conduction edge passes over up to as many empty levels that are spread over fewer than ten atoms.", "run_times": ["r²SCAN and HSE06 on the channel's crystal (8 atoms): 8 s on 16 vCPUs (Intel Xeon).", "melt, quench and vibrations of the glass with PET-MAD, 6 runs (112 atoms): 1,562 to 2,369 s each on 4 vCPUs (AMD EPYC, Intel Xeon).", "r²SCAN relaxation of the glass in the DFT code, 6 runs (112 atoms): 341 to 787 s each on 16 vCPUs (Intel Xeon).", "levels of the glass in the DFT code, once with HSE06 and twice with dielectric-dependent PBE0, 6 runs (112 atoms): 690 to 1,390 s each on 16 vCPUs (Intel Xeon).", "melt and quench of the insulator on the channel with PET-MAD, 10 runs (281 atoms): 722 to 1,488 s each on 16 vCPUs (AMD EPYC, Intel Xeon).", "r²SCAN relaxation of the stack in the DFT code, 10 runs (377 atoms): 362 to 804 s each on 16 vCPUs (Intel Xeon)."]}